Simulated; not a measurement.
{"step": "SiBr2I2* → SiBr2I* + I*", "face": "Mo₃Si(110)", "about": "Part of a network of reactions for the thermal atomic layer deposition of Mo3Si on itself. The slab was cut from the crystal at rev-vdW-DF2's lattice (a = 4.891 Å), and is 6.7 Å thick, with its lowest 44% of atoms held and Si outermost. In rev-vdW-DF2 it had the lowest surface energy of 15 endings of 5 low-index faces that aren't polar, each in its smallest cell, at chemical potentials midway between those of the film's equilibria with its two neighbouring solids. In rev-vdW-DF2's tests of this slab with Cl, CO and an adatom, a finer k-mesh than the energies' moved an energy of adsorption by up to 0.008 eV (0.5%), a wider cell (where the site was the same) by 0.005 eV (0.3%), and more held layers by 0.05 eV (3.1%), where the percentages are of those energies' mean size.", "method": "Plane-wave PAW DFT in our DFT code. rev-vdW-DF2 made the structures and vibrations, from starts that learned potentials proposed, and r²SCAN+rVV10, optB88-vdW and RPBE are single points on those structures. optB88-vdW is close kin to rev-vdW-DF2, so their agreement shows little, and RPBE has no dispersion, so it binds large fragments too weakly. A star marks what is adsorbed. Each fragment is alone in its cell on a clean face, where a film that grows is crowded and rough. Energies are electronic, with no zero-point energy unless they say so. The slab is Mo48Si24, with its lowest 32 atoms held, in a cell of 1.35 nm² by 25 Å, with a dipole correction. Its k-mesh is 2×2 shifted for structures and 3×3 shifted for energies, which are extrapolated from a Gaussian smearing of 0.2 eV. Each energy had a search for lower electronic states. rev-vdW-DF2's also tested for a magnet, and the other methods have spin only where it found one. Wavenumbers are with the slab held still, so by the reduced mass the stretch of a bond to one of its atoms is too low, by up to about half where that atom is much the lighter. Reactants and products are each at their lowest found, and apart, from runs that aren't among those timed here. For a metal complex that any cycle doses, a whole silane, H2, O2, O3 and N2O, that is only among the forms in which it lands from the gas. Free molecules and solids were relaxed in rev-vdW-DF2 too, in cells and meshes of their own, and each method has one cutoff for them and the slab. Atoms count as bonded within 1.22 times the sum of their covalent radii plus 0.1 Å, and hollows of different stacking aren't told apart.", "search": "The learned potential PET-MAD began 18 scans and 40 guesses with the bonds half made, and refined the lowest, which it also tried at 24 other places. Another learned potential climbed from 32 copies of the lowest tops. DFT tried 3 of the lowest paths, and a lower one may exist. Moves between sites and conformers are taken to be faster than the step. One calculator jumped between all these structures, which is the likely cause of any warning on its trajectory's energy.", "known_errors": ["Against 15 barriers of small molecules on Ru, Rh, Ir and NiAl, derived from measurements (three are those of functionals that match molecular beams, one of them RPBE), the mean absolute error was 0.41 eV (46% of the mean size) in rev-vdW-DF2, 0.50 (55%) in r²SCAN+rVV10, 0.35 (39%) in optB88-vdW and 0.16 (18%) in RPBE. On average rev-vdW-DF2 put the 7 from the gas 0.56 eV (77%) too low, the 5 splittings on the surface 0.29 eV (31%) too low and the 3 recombinations 0.28 eV (22%) too high. In rev-vdW-DF2, 29 differences between them of over 0.2 eV (0.87 on average) were 58% off, and 86% had the right sign. So rev-vdW-DF2 missed our pass mark (0.2 eV and 25%, with differences under 50% off and 85% right in sign). RPBE met it. Trends between faces are barely tested. No measured case had a halogen, a precursor or a large ligand, or was on Mo or a silicide.", "A random 162 steps were searched again on PET-MAD alone, about three times as hard and from another seed. In rev-vdW-DF2 its top was over 0.1 eV lower (about 14% of a typical barrier) in 24, and that much higher in 11. Only 10 of the lower ones were converged saddles that lead to the products, and those were at most 0.5 eV lower.", "As a test of the program alone, VASP made r²SCAN+rVV10 single points on the same structures for 1099 steps of smaller fragments without spin. Its barriers differed from our DFT code's by a mean 0.004 eV (0.6% of their mean size), and by at most 0.03."], "outcome": "The top is a saddle that was converged on DFT's forces, with a negative curvature along its mode. DFT relaxations from its two sides gave the structures before and after it. Those could stop at 0.05 eV/Å, so either may be a shelf and no true minimum. The saddle's mode hardly changes the reacting Si–I distance, so it's mainly another motion, such as a turn, a slide or an approach to the slab.", "top_above_the_reactants_eV": {"r²SCAN+rVV10": 0.26, "optB88-vdW": 0.32, "RPBE": 0.2}, "top_above_the_free_molecule_eV": {"rev-vdW-DF2": -1.99, "r²SCAN+rVV10": -1.98, "optB88-vdW": -2.03, "RPBE": -0.56, "range": "1.47 eV, 90% of their mean size (0.05 eV without RPBE)", "signs": "agree"}, "reaction_energy_eV": {"rev-vdW-DF2": -0.47, "r²SCAN+rVV10": -0.47, "optB88-vdW": -0.47, "RPBE": -0.58, "range": "0.11 eV, 22% of their mean size (0.00 eV without RPBE)", "signs": "agree"}, "rates": {"about": "By transition-state theory, at kT/h over the highest in free energy of the top and the two sides, with no tunnelling, diffusion or count of equivalent paths. Where two fragments meet, a constant is per site, and is to be multiplied by both coverages. The adsorbate's atoms vibrate harmonically on a rigid slab, with imaginary modes and those under 50 cm⁻¹ raised to that, which understates the entropy of what is loosely bound.", "°C": [200, 300, 400], "forward": {"rev-vdW-DF2_zero_point_change_to_the_top_eV": 0.0, "rev-vdW-DF2_prefactor_over_the_top_at_300_°C_per_s": "3.6e+12", "log10_rate_constant_per_s": {"rev-vdW-DF2": [8.8, 9.5, 9.9], "r²SCAN+rVV10": [9.8, 10.2, 10.6], "optB88-vdW": [9.2, 9.8, 10.2], "RPBE": [10.4, 10.8, 11.1], "range": [1.6, 1.3, 1.2], "range_without_RPBE": [1.0, 0.7, 0.7]}}, "backward": {"rev-vdW-DF2_zero_point_change_to_the_top_eV": 0.0, "rev-vdW-DF2_prefactor_over_the_top_at_300_°C_per_s": "1.5e+12", "log10_rate_constant_per_s": {"rev-vdW-DF2": [3.3, 4.9, 6.0], "r²SCAN+rVV10": [4.3, 5.7, 6.6], "optB88-vdW": [3.8, 5.2, 6.3], "RPBE": [3.8, 5.3, 6.3], "range": [1.0, 0.8, 0.6], "range_without_RPBE": [1.0, 0.8, 0.6]}}, "from_the_gas": {"about": "Of an ideal gas that is trapped at every collision, and then either leaves or takes this step, on 15 sites a nm².", "collisions_per_site_and_s_at_10_Pa": [3800.0, 3500.0, 3200.0], "log10_chance_per_collision": {"rev-vdW-DF2": [0.0, 0.0, 0.0], "r²SCAN+rVV10": [0.0, 0.0, 0.0], "optB88-vdW": [0.0, 0.0, 0.0], "RPBE": [-0.2, -0.8, -1.3], "range": [0.2, 0.8, 1.3], "range_without_RPBE": [0.0, 0.0, 0.0]}}}, "in_rev-vdW-DF2": {"apart": {"SiBr2I2*": "Si to 1 Si; Br to 1 Mo; I to 1 Mo (×2)", "SiBr2I*": "Si to 1 Mo and 1 Si; Br to 1 Mo; I to 1 Mo", "I*": "I to 1 Mo and 1 Si"}, "along_the_path": {"before": {"eV_against_the_top_on_the_structures_mesh": -0.27, "parting_Si2–I4_Å": 2.76, "bonded": "Br to 1 Mo; Si to 1 Si; I to 1 Mo (×2)"}, "top": {"eV_against_the_top_on_the_structures_mesh": 0.0, "parting_Si2–I4_Å": 3.63, "bonded": "Si to 1 Si; I to 1 Mo and 1 Si; I to 1 Mo"}, "after": {"eV_against_the_top_on_the_structures_mesh": -0.07, "parting_Si2–I4_Å": 3.77, "bonded": "Si to 1 Si; I to 1 Mo and 1 Si; I to 1 Mo"}}, "at_the_top": {"bonds_to_the_slab_Å": {"Si2–Si(s)": [2.38], "I4–Si(s)": [2.66], "I4–Mo(s)": [2.99], "I5–Mo(s)": [2.94]}, "own_bonds_Å": {"Br1–Si2": 2.27, "Si2–Br3": 2.25, "Si2–I5": 2.56}, "bader_charge_e": -0.67, "bader_charges_e": {"Br1": -0.62, "Si2": 1.27, "Br3": -0.62, "I4": -0.36}, "work_function_eV": {"clean": 4.7, "with_it": 4.88}, "d_band_centre_of_the_bonded_atoms_when_clean_eV": -0.28, "largest_move_of_a_slab_atom_Å": 0.12, "wavenumbers_cm-1": "12i 33 37 39 49 58 64 80 89 91 112 143 291 382 418", "structure_Å": "Br1 0.00 0.00 3.10; Si2 0.83 2.01 2.45; Br3 2.09 2.87 4.11; I4 3.87 0.06 2.17; I5 -1.28 3.48 2.37; Si(s) 1.15 1.99 0.10; Mo(s) 2.72 0.02 -0.58; Si(s) 5.12 -0.86 0.02; Mo(s) -1.30 2.88 -0.51"}}, "run_times": ["a search for a fragment's poses with the learned potential PET-MAD (77 atoms): 308 s on 16 vCPUs (AMD EPYC).", "a search for a step's saddles with the learned potential PET-MAD (77 atoms): 675 s on 16 vCPUs (AMD EPYC).", "rev-vdW-DF2 search for a saddle and its ends in our DFT code, with the learned potential PET-MAD choosing the steps (77 atoms): 919 s on 16 vCPUs (Intel Xeon).", "rev-vdW-DF2 relaxation of a slab in our DFT code (72 atoms): 31 s on 16 vCPUs (AMD EPYC).", "rev-vdW-DF2 single point on a slab in our DFT code, with a search for lower electronic states, 3 runs (72 to 77 atoms): 15 to 235 s each on 16 vCPUs (AMD EPYC).", "r²SCAN+rVV10 single point on a slab in our DFT code, with a search for lower electronic states, 2 runs (72 to 77 atoms): 108 to 232 s each on 16 vCPUs (AMD EPYC, Intel Xeon).", "optB88-vdW single point on a slab in our DFT code, with a search for lower electronic states, 2 runs (72 to 77 atoms): 43 s each on 16 vCPUs (AMD EPYC).", "RPBE single point on a slab in our DFT code, with a search for lower electronic states, 2 runs (72 to 77 atoms): 35 to 100 s each on 16 vCPUs (AMD EPYC, Intel Xeon).", "searches for saddles and their ends with a learned potential, and not DFT (77 atoms): 16 s on one shared H100.", "rev-vdW-DF2 force constants of an adsorbate by finite differences in our DFT code (77 atoms): 1,206 s on 16 vCPUs (Intel Xeon)."]}